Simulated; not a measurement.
{"formula": "Sn2TeSe6", "space_group": "C2/m", "property": "point defect", "of": {"defect": "Sn vacancy"}, "method": {"name": "r²SCAN+rVV10 supercell at one k-point, searched from several starting structures in PBEsol, corrected for its size, and set against HSE06's band edges", "program": "VASP 6.6.1, with our DFT code for the band edges and the permittivity, and pydefect 0.10.1 for the correction"}, "notes": ["Charges from +2 to −4 were calculated, in a supercell of 54 atoms whose images lie 11.6 Å apart. There, at one mean-value k-point, away from Γ, VASP relaxed 57 defect structures with PBEsol, and then, with r²SCAN+rVV10, the best at each charge that the defect held. A relaxation stops, often at its first step in the second functional, once it is predicted to gain under 4 meV more in the first or 8 meV in the second, and that gain is counted. One that runs out of steps may have up to 50 meV left. The size correction (after Kumagai and Oba) uses a static permittivity of 9 to 66 by axis.", "At a charge of −2 or above, the vacancy's holes can bond the anions around it in many ways. So further starting structures brought those anions together, or moved one towards the empty site. The most promising new structures, if any, were also relaxed in r²SCAN+rVV10, and count where it finds them clearly lower. A still lower one isn't ruled out."], "caution": "Some of these results are doubtful; see the notes after them.", "structure": {"cell": {"a": 16.674, "b": 3.864, "c": 7.734, "beta": 103.06}, "sites": [["Sn", "4i", 0.3327, 0, 0.6649], ["Te", "2a", 0, 0, 0], ["Se", "4i", 0.1725, 0, 0.0898], ["Se", "4i", 0.166, 0, 0.5824], ["Se", "4i", 0.5002, 0, 0.7376]], "relaxed_in": "r²SCAN+rVV10", "starting_structure": "a calculated one from the Alexandria database"}, "values": {"host_band_gap_eV": 0.59, "stable_charges": [0], "transition_levels": [], "formation_energy_with_fermi_level_at_valence_band_top_eV": {"+2": 1.53, "+1": 1.96, "0": 1.16, "-1": 2.33, "-2": 2.83, "-3": 3.85}, "formation_energy_with_fermi_level_in_mid_gap_eV": 1.16, "growth_for_these_energies": {"favours_the_defect": "most", "chemical_potentials_from_elements_at_0_K_eV": {"Sn": -1.33}, "in_equilibrium_with": ["the phases into which the crystal would decompose, in its place", "elemental Se", "solid SnSe₂ from the Materials Project"]}, "opposite_growth": {"chemical_potentials_from_elements_at_0_K_eV": {"Sn": -1.31}, "in_equilibrium_with": ["the phases into which the crystal would decompose, in its place", "solid SnSe₂ from the Materials Project", "solid TeSe₂ from the Materials Project", "solid Te₂Se from our own calculations"], "adds_to_formation_energy_eV": 0.02}}, "ground_state": {"method": "r²SCAN+rVV10", "program": "our DFT code", "energy_above_hull_meV_per_atom": 8, "magnetic_order": "none"}, "notes_on_the_results": {"notes": ["Aligned by the mean electrostatic potential, HSE06's valence-band top lies 0.12 eV below r²SCAN+rVV10's, and its conduction-band bottom 0.16 eV above r²SCAN+rVV10's, whose gap is 0.31 eV with the supercell's settings. These values leave out spin–orbit coupling, which hardly changes the ground state's gap. Unless it is said below, a deep level stays put while those edges move, so its depth changes by that edge's shift.", "The defect is neutral at every Fermi level, with no level in the gap. No positive state was found to be stable in the gap (though the crossing (+2/0) lies only 0.19 eV inside the valence band). No negative state was found to be stable in the gap (though the crossing (0/−2) lies only 0.25 eV inside the conduction band).", "At a charge of 0, one Se atom nearby moves 2.7 Å, into the empty site, and then has 4 Se at 2.64 to 2.73 Å.", "At a charge of +2 it or the atoms near it can rearrange, but the best such structure that was found misses being stable by 0.37 eV where it comes nearest: one Se atom nearby moves 2.9 Å, into the empty site, and then has 5 Se at 2.42 to 2.78 Å.", "These energies put the crystal 8 meV per atom above its competing phases of other formulas, which is within the functional's error, so it is taken as level with them, which narrows the chemical potentials' range or fixes them.", "These numbers aren't settled, and are only for information. With the Fermi level at the valence-band top, the formation energy came out at 4.33 eV at a charge of −4.", "At a charge of −1, where it isn't stable, the last carriers may be the band's own, which only so small a cell holds near the defect. At a charge of 0 it has in effect become Se on Sn's site beside a vacancy of Se. No barrier to that change was calculated, so a plain vacancy may persist, with other levels. Only the nearest neighbours are listed, so longer bonds may be left out.", "The remaining notes are on the crystal's structure and ground state.", "In r²SCAN+rVV10, a gap as narrow as this crystal's is often half the real one, or less."], "on_the_method": {"known_error": "This sort of defect wasn't checked systematically, but donors' levels deeper than 0.1 eV were 0.4 eV from measured ones on average, and anion vacancies' 0.6 eV; formation energies were 0.5 eV off for Schottky and Frenkel pairs, nearly all in halides, and a like calculation of neutral oxygen vacancies was 0.8 eV off."}}, "run_times": {"this_property": ["Our DFT code, r²SCAN single point, 2 runs (9 atoms): 8 s (36 k-points) and 15 s (160 k-points) on 4 vCPUs (AMD EPYC).", "Our DFT code, r²SCAN single point with band energies (9 atoms, 96 k-points, bands at 170 k-points): 19 s on 16 vCPUs (AMD EPYC).", "Our DFT code, r²SCAN single point with band energies (9 atoms, 96 k-points, bands at 53 k-points): 19 s on 4 vCPUs (AMD EPYC).", "Our DFT code, HSE06 single point with band energies (9 atoms, 80 k-points, bands at 6 k-points): 4.0 min on 16 vCPUs (Intel Xeon).", "Our DFT code, r²SCAN single point with band energies (9 atoms, 96 k-points, bands at 4 k-points): 20 s on 4 vCPUs (Intel Xeon).", "Our DFT code, r²SCAN DFPT Γ-point phonons, permittivity and Born charges with their ground state (9 atoms, 96 k-points, 288-point k-mesh for the density and further k-points of its own for the field's response): 4.3 min on 16 vCPUs (Intel Xeon).", "pydefect, finite-size charge corrections, 51 runs: 2 to 4 s each on 4 vCPUs, summing to 2.0 min.", "Its runs, timed or not, include those on the perfect crystal, and any on an element, but not those behind its hull of competing phases."]}}